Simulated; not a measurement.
{"formula": "ScMgCo4", "space_group": "F-43m", "property": "surface energy and work function", "of": {"face": "(1 1 0)", "terminations": ["ScMgCo2, with 2 Co at 1.21 Å beneath it as cut", "2 Co, with ScMgCo2 at 1.21 Å beneath it as cut"]}, "method": {"name": "r²SCAN on a slab", "program": "dft", "known_error": "In our r²SCAN tests on four faces of Fe and Ni, work functions were 0.25 to 1.0 eV too low, and Fe's mean surface energy matched measurement; other magnets' are untested."}, "notes": ["The slab was started in the crystal's magnetic order, and no other was tried at the face.", "The surface stress is rough: in our test on one face of a metal, it went from 0.8 to 1.9 N/m with the mesh and the thickness.", "The moments are sizes, for each element's outermost atoms, however deep those lie. Each is within a sphere whose radius is about 0.4 of its atom's shortest bond, so a change in that bond at the face changes the value by that alone.", "The cut breaks 21.0 Mg–Co (2.84 Å), 21.0 Sc–Co (2.84 Å), 18.0 Co–Co (2.42 to 2.43 Å) and 6.0 Sc–Mg (2.97 Å) bonds per nm², for the two new faces together.", "The slab's two sides differ, so its energy and stress are their means, and any pair of numbers is in the order of the terminations.", "The slab is bare and stoichiometric. A learned potential (PET-OMat) chose its cut and starting positions, from which r²SCAN relaxed it, with its middle held. A reconstruction may have been missed, and no other thickness was tried.", "The remaining notes are on the crystal's structure and ground state.", "r²SCAN can give a metal moments that are too large, or that the real one lacks, and can choose the wrong order."], "structure": {"cell": {"a": 6.86}, "sites": [["Sc", "4a", 0, 0, 0], ["Mg", "4c", 0.25, 0.25, 0.25], ["Co", "16e", 0.6252, 0.6252, 0.6252]], "relaxed_in": "r²SCAN", "starting_structure": "a calculated one from the Open Quantum Materials Database", "slab": {"atoms": 30, "thickness_A": 12.1, "surface_cell": {"a": 4.85, "b": 6.86, "gamma": 90.0}}}, "values": {"mean_surface_energy_J_per_m2": 2.07, "work_function_eV": [3.79, 3.9], "mean_tensile_surface_stress_averaged_over_directions_N_per_m": 0.9, "outer_atoms_move_out_from_slab_middle_A": [{"Sc": -0.02, "Co": -0.2, "Mg": 0.03}, {"Co": -0.12}], "moment_within_spheres_of_topmost_atoms_μB": [{"Sc": 0.47, "Co": 1.76}, {"Sc": 0.42, "Co": 1.98}], "their_moment_within_spheres_in_the_crystal_μB": [{"Sc": 0.42, "Co": 1.75}, {"Sc": 0.42, "Co": 1.75}]}, "ground_state": {"method": "r²SCAN", "program": "dft", "energy_above_hull_meV_per_atom": 0, "magnetic_order": "ferromagnetic"}, "notes_on_the_results": {"notes": ["Another cut of this face gives 2.07 J/m²."]}, "run_times": {"this_property": ["The learned potential PET-OMat, first guess at the structure, which DFT may not use (6 atoms): 12 s on 4 vCPUs (AMD EPYC).", "The learned potential PET-OMat, screening and relaxations of candidate slabs, 3 runs (at most 96 atoms): from 42 s (1 face) to 1.8 min (7 faces) on 16 vCPUs, summing to 3.2 min.", "r²SCAN relaxation in a fixed cell, 6 runs (spin-polarised, cell with vacuum): from 28 s (18 atoms, 64 k-points, 4 steps) to 5.4 min (36 atoms, 40 k-points, 5 steps) on 16 vCPUs, summing to 15 min.", "r²SCAN single point, 8 runs (spin-polarised): from 31 s (18 atoms, 144 k-points, cell with vacuum) to 6.5 min (36 atoms, 84 k-points, cell with vacuum) on 16 vCPUs, summing to 29 min.", "r²SCAN single point, 3 runs (6 atoms, spin-polarised): from 4.0 min (2,448 k-points) to 7.6 min (2,592 k-points) on 4 vCPUs (Intel Xeon), summing to 16 min.", "Together these used 14 vCPU-hours.", "These runs were for 6 cuts of its faces together."]}}